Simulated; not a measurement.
{"formula": "Hf2TiFe3", "space_group": "P4/mmm", "property": "electric field gradients and quadrupole couplings", "method": {"name": "r²SCAN", "program": "dft", "known_error": "In our tests on 74 crystals, none a known magnet or with a U, 83 quadrupole couplings lay typically 10% from the measured ones, but small ones can be far off, and in four salts with nearly degenerate d orbitals Fe's Mössbauer splittings were mostly 1.6 to 3 times too large."}, "notes": ["The gradients are for atoms at rest. Vzz is the tensor's principal value of largest size. A coupling is the size of eQVzz/h, for the isotope's tabulated quadrupole moment Q (Stone, IAEA, INDC(NDS)-0833, 2021). A site's number counts its element's sites in the structure's order.", "Spin–orbit coupling is left out, which can move the gradients at and beside Hf. In our tests it moved some heavy elements' by next to nothing, and Bi's in Bi₂Se₃ by over half.", "The gradients are those of the magnetic state, whose order, uneven filling of the orbitals or slight distortion can give a site a gradient or an asymmetry that the structure's symmetry forbids. Where it makes a site's atoms differ, the largest is given. An NQR line leaves out the hyperfine field of that order, which would split it.", "The remaining notes are on the crystal's structure and ground state.", "r²SCAN puts the magnetic metals Cr, Fe and Co too low in energy beside many of their compounds, so one that has been made can seem unstable, most of all where that element is among its competing phases."], "caution": "Some of these results are doubtful; see the notes after them.", "structure": {"cell": {"a": 3.081, "c": 9.179}, "sites": [["Hf", "2g", 0, 0, 0.3284], ["Ti", "1a", 0, 0, 0], ["Fe", "1d", 0.5, 0.5, 0.5], ["Fe", "2h", 0.5, 0.5, 0.1565]], "relaxed_in": "r²SCAN", "starting_structure": "a calculated one from the Alexandria database"}, "values": {"sites": {"Hf": {"Vzz_1e21_V_per_m2": -0.42, "asymmetry": 0.0, "isotope": "177Hf", "quadrupole_coupling_size_MHz": 34.2, "highest_NQR_line_MHz": 7.33}, "Ti": {"Vzz_1e21_V_per_m2": 0.07, "asymmetry": 0.0, "Vzz_axis": "along c", "isotope": "49Ti", "quadrupole_coupling_size_MHz": 0.438, "highest_NQR_line_MHz": 0.094}, "Fe1": {"Vzz_1e21_V_per_m2": 1.3, "asymmetry": 0.0}, "Fe2": {"Vzz_1e21_V_per_m2": -0.31, "asymmetry": 0.0}}}, "ground_state": {"method": "r²SCAN", "program": "dft", "energy_above_hull_meV_per_atom": 74, "magnetic_order": "ferrimagnetic", "kind_of_order_is_decided_in_this_method": false}, "notes_on_the_results": {"notes": ["At Ti, a coarser mesh of k-points changes the gradient by 15%.", "At Hf, Fe1 and Fe2, a coarser mesh of k-points may change the gradient by up to a quarter, or by 0.04 × 10²¹ V/m² where it is small.", "The remaining notes are on the crystal's structure and ground state.", "DFT often gives a metal weak moments that the real one lacks, so this one's may not be real."]}, "run_times": {"this_property": ["r²SCAN single point with electric field gradients, 2 runs (6 atoms, spin-polarised): 48 s (2,250 k-points) and 93 s (4,332 k-points) on 16 vCPUs (AMD EPYC)."]}}